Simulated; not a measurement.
{"formula": "N2H3I3", "space_group": "P2_1/m", "property": "orbital make-up of the electronic states", "method": {"name": "r²SCAN+rVV10, with Löwdin's projections of the states", "program": "our DFT code", "known_error": "In our tests on 61 crystals, our DFT code and VASP agreed within 0.05 eV on a centre and 1 point on a share nine times in ten, but another choice of orbitals often changes a share by 10 to 60% of itself, and typically moves a centre by 0.1 eV, or by 0.3 for an early metal's d and 0.7 for a metal's p."}, "notes": ["Our DFT code projects the states on free atoms' orbitals, made orthogonal by Löwdin's method, and our own script averages over energy, so counts and shares are approximate.", "A shell's centre is the mean energy of the middle 80% of its filled states, over all its element's atoms, and its marks are the means around their 10% and 90% points. Its count includes its share of the bonds, so a formally empty shell has one too.", "What a shell has below the lowest energy that is counted, as in the 2s bands of N, O and F, is left out, so its count can be short.", "Energies are from the valence-band top, and states are counted down to −12 eV. A shell may have gaps between its marks, so its centre is a mean and needn't be a level. Weight in a distant band can pull a mark far out, and the centre too.", "The shares of the highest filled and the lowest empty state are means over any states that are degenerate with them. Those within 0.3 eV can differ, since a flatter band nearby can outweigh that state.", "The rest of the states lies in shells that aren't named, such as most elements' outer s, or in no orbital, as between the atoms.", "These states are calculated without spin–orbit coupling, which would split I 5p."], "caution": "The crystal's structure or ground state is in some doubt; see the notes after the results.", "values": {"filled_shells": {"N 2p": {"electrons_per_atom": 3.9, "centre_eV": -5.4, "lower_mark_eV": -8.0, "upper_mark_eV": -1.3}, "H 1s": {"electrons_per_atom": 0.4, "centre_eV": -7.97, "lower_mark_eV": -8.0, "upper_mark_eV": -6.5}, "I 5p": {"electrons_per_atom": 4.7, "centre_eV": -2.37, "lower_mark_eV": -5.6, "upper_mark_eV": -0.9}}, "shares_within_0.3_eV_of_the_valence_band_top_percent": {"I 5p": 54, "N 2p": 40, "the rest": 5}, "shares_within_0.3_eV_of_the_conduction_band_bottom_percent": {"I 5p": 69, "N 2p": 9, "H 1s": 1, "the rest": 21}, "shares_of_the_highest_filled_state_percent": {"I 5p": 54, "N 2p": 41, "the rest": 5}, "shares_of_the_lowest_empty_state_percent": {"I 5p": 70, "N 2p": 7, "H 1s": 1, "the rest": 22}}, "structure": {"cell": {"a": 6.213, "b": 7.51, "c": 7.032, "beta": 98}, "sites": [["N", "2e", 0.0469, 0.25, 0.8193], ["N", "2e", 0.5448, 0.25, 0.2633], ["H", "2e", 0.3907, 0.25, 0.2967], ["H", "4f", 0.4343, 0.6398, 0.8161], ["I", "2a", 0, 0, 0], ["I", "2e", 0.3657, 0.25, 0.7363], ["I", "2e", 0.8166, 0.25, 0.5532]], "relaxed_in": "r²SCAN+rVV10", "starting_structure": "a measured one from the Crystallography Open Database"}, "ground_state": {"method": "r²SCAN+rVV10", "program": "our DFT code", "energy_above_hull_meV_per_atom": 397, "magnetic_order": "none"}, "notes_on_the_results": {"notes": ["The remaining notes are on the crystal's structure and ground state.", "At its size, the gap in r²SCAN+rVV10 is typically 20 to 40% too narrow, by our tests, and can be under half the real one."]}, "run_times": {"this_property": ["Our DFT code, r²SCAN+rVV10 single point with density of states (16 atoms, 100 k-points, 576-point k-mesh for the density of states): 35 s on 16 vCPUs (AMD EPYC)."]}}